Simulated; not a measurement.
{"formula": "CaZrIr", "space_group": "P4/nmm", "property": "plasma frequency and Fermi velocity", "method": {"name": "r²SCAN", "program": "The DFT code and BoltzTraP2 26.3.1", "known_error": "In our tests on 28 metals, its plasma frequencies missed the measured ones by 13% in the median and were mostly too high, most of all in the magnets Fe and FeSn, at 1.7 and 2.6 times the measured."}, "notes": ["BoltzTraP2 interpolated the bands from 5880 irreducible k-points. The sums over the Fermi surface are at 300 K, without spin–orbit coupling. The plasma frequency is Drude's, unscreened. All electrons are taken to have one mean free path λ, which isn't calculated. Correlations that make electrons heavier are left out."], "values": {"plasma_frequency_eV": 3.26, "rms_fermi_velocity_1e5_m_per_s": 2.86, "resistivity_times_mean_free_path_1e-16_ohm_m2": 14.7, "lowest_plasma_frequency_eV": 1.95, "highest_plasma_frequency_eV": 3.75, "resistivity_times_mean_free_path_along_best_axis_1e-16_ohm_m2": 11.2, "resistivity_times_mean_free_path_along_worst_axis_1e-16_ohm_m2": 38.5}, "structure": {"origin_choice": 2, "cell": {"a": 4.593, "c": 7.023}, "sites": [["Ca", "2c", 0.25, 0.25, 0.3705], ["Zr", "2a", 0.75, 0.25, 0], ["Ir", "2c", 0.25, 0.25, 0.8078]], "relaxed_in": "r²SCAN", "starting_structure": "a calculated one from the Alexandria database"}, "ground_state": {"method": "r²SCAN", "program": "dft", "energy_above_hull_meV_per_atom": 18, "magnetic_order": "none"}, "notes_on_the_results": {"notes": ["The plasma frequency is 3.75 eV in the ab plane and 1.95 along c, with a root mean square of 3.26. On their own k-mesh, these sums have 1.23 states per eV and atom at the Fermi level.", "The resistivity times λ is 11.2 × 10⁻¹⁶ Ω m² in the ab plane and 38.5 along c, with a harmonic mean of 14.7."]}, "run_times": {"this_property": ["r²SCAN single point with band energies, 2 runs (6 atoms, 294 k-points): 13 s (bands at 60 k-points) and 18 s (bands at 144 k-points) on 4 vCPUs (AMD EPYC).", "r²SCAN single point with band energies, 12 runs (6 atoms, 294 k-points): from 9 s (bands at 320 k-points) to 47 s (bands at 1,960 k-points) on 16 vCPUs (AMD EPYC), summing to 3.6 min.", "BoltzTraP2, band interpolation and Boltzmann transport, 5 runs (6 atoms, 5 bands): from 3 s (60 irreducible k-points) to 36 s (2,145 irreducible k-points) on 4 vCPUs (AMD EPYC), summing to 53 s.", "BoltzTraP2, band interpolation and Boltzmann transport (6 atoms, 5 bands, 5,880 irreducible k-points): 2.7 min on 32 vCPUs (Intel Xeon).", "Together these used 2.5 vCPU-hours."]}}